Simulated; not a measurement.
{"formula": "Bi12SnO20", "space_group": "I23", "property": "electronic permittivity and Born charges", "method": {"name": "HSE06 perturbation theory, with the ions held, on the structure from r²SCAN", "program": "dft", "known_error": "In our tests of HSE06 on 19 crystals without moments, the electronic permittivity was typically 2% from the measured one, and at worst 35% too low."}, "notes": ["Those differ slightly, which adds to the error of any difference between the runs, and can by itself fail a check.", "The indices and the reflectance, at normal incidence, hold well below the gap and above the vibrations, and the polarisability is by Clausius and Mossotti's relation.", "Tensors have x along a and y in the plane of a and b, and a Born tensor is that of the atom at its site's listed position, with a row for each direction of the field. An element's sites are numbered in the structure's order.", "The structure's stability wasn't tested in HSE06.", "The values leave out spin–orbit coupling.", "The remaining notes are on the crystal's structure and ground state.", "With spin–orbit coupling a gap in r²SCAN is usually too narrow, so it needn't be nearer the real one than the gap without."], "caution": "Some of these results are doubtful; see the notes after them.", "values": {"electronic_permittivity": 5.42, "refractive_index": 2.33, "principal_refractive_indices": [2.327, 2.327, 2.327], "birefringence": 0.0, "reflectance_below_the_gap": 0.159, "electronic_polarisability_Å3_per_formula_unit": 76.8, "electronic_permittivity_tensor": [[5.42, 0, 0], [0, 5.42, 0], [0, 0, 5.42]], "born_charges_e": [{"site": "Bi", "mean": 4.3, "tensor": [[4.38, -0.07, 0.08], [0.01, 3.44, 0.27], [0.05, 0.64, 5.08]]}, {"site": "Sn", "mean": 3.52}, {"site": "O1", "mean": -2.87, "tensor": [[-2.87, 0.67, 0.91], [0.91, -2.87, 0.67], [0.67, 0.91, -2.87]]}, {"site": "O2", "mean": -2.69, "tensor": [[-2.69, 0.02, 0.21], [0.21, -2.69, 0.02], [0.02, 0.21, -2.69]]}, {"site": "O3", "mean": -2.74, "tensor": [[-3.02, -0.91, 0.16], [-0.42, -3.66, 0.15], [0.09, 0.11, -1.54]]}]}, "structure": {"cell": {"a": 10.26}, "sites": [["Bi", "24f", 0.0153, 0.1767, 0.3198], ["Sn", "2a", 0, 0, 0], ["O", "8c", 0.1888, 0.1888, 0.1888], ["O", "8c", 0.3894, 0.3894, 0.3894], ["O", "24f", 0.0119, 0.3661, 0.7455]], "relaxed_in": "r²SCAN", "starting_structure": "a calculated one from the Materials Cloud three-dimensional crystals database, as copied in the data set Massive Atomic Diversity"}, "ground_state": {"method": "r²SCAN", "program": "dft", "energy_above_hull_meV_per_atom": 16, "magnetic_order": "none"}, "notes_on_the_results": {"notes": ["The field's k-mesh was a little too coarse. So HSE06's response is corrected by two thirds of the change that r²SCAN shows from that mesh to a converged one, since HSE06's electronic permittivity changed by about that share in our tests. Uncorrected, the mean electronic permittivity is 5.32.", "The remaining notes are on the crystal's structure and ground state.", "The ground state's band edges weren't searched for again with spin–orbit coupling, so its gap with that may be too wide.", "Without spin–orbit coupling, a wide gap in r²SCAN of an oxide of Bi is typically within about 10% of the measured edge of absorption."]}, "run_times": {"this_property": ["HSE06 single point (33 atoms, 2×2×2 k-mesh): 25 s on 16 vCPUs (AMD EPYC).", "HSE06 DFPT permittivity and Born charges with their ground state (33 atoms, 2×2×2 k-mesh): 5.8 min on 32 vCPUs (AMD EPYC).", "r²SCAN DFPT permittivity and Born charges with their ground state (33 atoms, 2×2×2 k-mesh): 68 s on 16 vCPUs (AMD EPYC).", "r²SCAN DFPT permittivity and Born charges with their ground state (33 atoms, 3×3×3 k-mesh, 3×3×3 k-mesh for the density and further k-points of its own for the field's response): 37 s on 16 vCPUs (AMD EPYC).", "Together these used 3.7 vCPU-hours."]}}